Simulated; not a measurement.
{"formula": "Ba4In2Te2Se5", "space_group": "P4/mbm", "property": "point defect", "of": {"defect": "N on Te's site"}, "method": {"name": "HSE06 supercell at one k-point, with the atoms held where r²SCAN+rVV10 left them after a search in PBEsol, and corrected for its size", "program": "VASP 6.6.1, with our DFT code for the band gap and the permittivities, and pydefect 0.10.1 for the correction"}, "notes": ["Charges from +1 to −1 were calculated, in a supercell of 52 atoms whose images lie 12.2 Å apart. There, at one mean-value k-point, away from Γ, VASP relaxed eleven defect structures with PBEsol, and then, with r²SCAN+rVV10, the best at each charge that the defect held. A relaxation stops, often at its first step in the second functional, once it is predicted to gain under 4 meV more in the first or 8 meV in the second, and that gain is counted. One that runs out of steps may have up to 50 meV left. The size correction (after Kumagai and Oba) uses a static permittivity of 13.3 to 14.2 by axis.", "The remaining notes are on the crystal's structure and ground state.", "The gap in r²SCAN+rVV10 is typically 20 to 30% too narrow, by our tests.", "With spin–orbit coupling a gap in r²SCAN+rVV10 is usually too narrow, so it needn't be nearer the real one than the gap without."], "caution": "Some of these results are doubtful; see the notes after them.", "values": {"host_band_gap_eV": 2.67, "stable_charges": [1, 0, -1], "transition_levels": [{"charges": "+1/0", "above_valence_band_eV": 0.35, "below_conduction_band_eV": 2.32}, {"charges": "0/-1", "above_valence_band_eV": 1.3, "below_conduction_band_eV": 1.36}]}, "structure": {"cell": {"a": 8.605, "c": 11.338}, "sites": [["Ba", "4e", 0, 0, 0.2867], ["Ba", "4g", 0.155, 0.655, 0], ["In", "4f", 0, 0.5, 0.345], ["Te", "4h", 0.1815, 0.6815, 0.5], ["Se", "2a", 0, 0, 0], ["Se", "8k", 0.3408, 0.8408, 0.1977]], "relaxed_in": "r²SCAN+rVV10", "starting_structure": "a calculated one from the Materials Project"}, "ground_state": {"method": "r²SCAN+rVV10", "program": "our DFT code", "energy_above_hull_meV_per_atom": 0, "magnetic_order": "none"}, "notes_on_the_results": {"notes": ["VASP then ran HSE06 on three of the defect's structures and on the perfect cell, with the atoms held. Those are the states that were stable in r²SCAN or might become so, and the hybrid hasn't tested any other charge. The valence-band top is the perfect cell's highest level, moved by r²SCAN's step from its k-point to the true top, and the gap of 2.7 eV is HSE06's by our DFT code. These values leave out spin–orbit coupling, which narrows the ground state's gap by 0.14 eV.", "As the Fermi level rises through the gap, the defect's charge goes from +1 to 0, then −1. (+1/0) lies 0.35 eV above the valence-band top and 2.32 eV below the conduction-band bottom. (0/−1) lies 1.30 eV above the valence-band top and 1.36 eV below the conduction-band bottom.", "Counting from the valence-band top, the study from r²SCAN+rVV10's energies, in the same gap, has (+1/0) at 0.25 eV; (0/−1) at 1.16 eV.", "At a charge of −1, it has 2 In at 2.10 Å, where Te had 2 In at 2.82 Å, and lies 0.5 Å off the site. At a charge of 0, with one unpaired electron and 89% of the atoms' spin on one N, it has 2 In at 2.18 Å, where Te had 2 In at 2.82 Å, and lies 1.0 Å off the site. At a charge of +1, it has 1 Te at 2.13 Å and 2 In at 2.30 Å, where Te had 2 In at 2.82 Å, and lies 2.0 Å off the site.", "At a charge of +1 it has moved so far that it is really an interstitial beside a vacancy. Only the nearest neighbours are listed, so longer bonds may be left out.", "HSE06 often makes so wide a gap too narrow, by a few tenths of an eV or, in the widest, by over 2 eV, so levels may lie further from one edge or both than is given, and one just inside the true gap may be missed.", "The remaining notes are on the crystal's structure and ground state.", "The ground state's band edges weren't searched for again with spin–orbit coupling, so its gap with that may be too wide."], "on_the_method": {"known_error": "Only two deep acceptors' levels were checked, which were 0.06 and 0.13 eV deeper than measured."}}, "run_times": {"this_property": ["Our DFT code, r²SCAN single point, 2 runs (26 atoms): 15 s (18 k-points) and 37 s (54 k-points) on 4 vCPUs (Intel Xeon 6975P-C).", "Our DFT code, r²SCAN single point with band energies, 3 runs (26 atoms, 18 k-points): from 27 s (bands at 4 k-points) to 97 s (bands at 16 k-points) on 4 vCPUs, summing to 2.8 min.", "Our DFT code, r²SCAN single point with band energies (26 atoms, 18 k-points, bands at 25 k-points): 4 s on one H100 GPU.", "Our DFT code, HSE06 single point with band energies (26 atoms, 18 k-points, bands at 3 k-points): 3.9 min on 32 vCPUs (AMD EPYC).", "Our DFT code, r²SCAN single point with band energies (26 atoms, 32 k-points, bands at 4 k-points): 33 s on 4 vCPUs (Intel Xeon 6975P-C).", "Our DFT code, r²SCAN DFPT Γ-point phonons, permittivity and Born charges with their ground state (26 atoms, 36 k-points, further k-points of its own for the field's response): 2.1 min on 16 vCPUs (AMD EPYC).", "pydefect, finite-size charge corrections, 12 runs: 2 to 4 s each on 4 vCPUs (AMD EPYC), summing to 29 s.", "Its runs, timed or not, include those on the perfect crystal, and the semilocal search for the defect's structures."]}}